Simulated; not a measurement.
{"formula": "Cs2Pb3Br8", "space_group": "C2/m", "property": "spin–orbit splittings at the band edges", "method": {"name": "r²SCAN with spin–orbit coupling", "program": "dft", "known_error": "In our tests on 11 semiconductors with no atom heavier than tellurium, r²SCAN's split-off energies were typically 5% under the measured ones (in Carrier and Wei, arXiv:cond-mat/0403409), while its gaps are usually too narrow, and its spin splittings have had only one test against measurement (Sakano et al., arXiv:1205.3005)."}, "notes": ["The bands, and so the gap, were made self-consistent with spin–orbit coupling, with no atom moved.", "The crystal has an inversion, which with time reversal keeps every level twofold, so no band's spins are split.", "The ground state's gap with the coupling is from another run, whose band edges were sought in another way.", "Coordinates of k are in the reciprocal axes of the conventional cell.", "The remaining notes are on the crystal's structure and ground state.", "Without spin–orbit coupling, the gap in r²SCAN+rVV10 of a halide of Tl or Pb is typically about 10% too narrow.", "With spin–orbit coupling a gap in r²SCAN+rVV10 is usually too narrow, so it needn't be nearer the real one than the gap without."], "caution": "Some of these results are doubtful; see the notes after them.", "values": {"r²SCAN_gap_without_the_coupling_eV": 3.48, "r²SCAN_gap_with_the_coupling_eV": 2.94, "valence_top_at": "zone-boundary point k = (1, 0, 0)", "conduction_bottom_at": "zone-boundary point k = (1, 0, 0)", "valence_spin_splitting_meV": 0, "valence_spin_splitting_coefficient_α_eV_Å": 0, "conduction_spin_splitting_meV": 0, "conduction_spin_splitting_coefficient_α_eV_Å": 0}, "structure": {"cell": {"a": 17.147, "b": 8.809, "c": 7.783, "beta": 107.71}, "sites": [["Cs", "4i", 0.2636, 0, 0.8246], ["Pb", "2a", 0, 0, 0], ["Pb", "4h", 0, 0.2573, 0.5], ["Br", "4i", 0.106, 0, 0.3949], ["Br", "4i", 0.3862, 0, 0.5319], ["Br", "8j", 0.1024, 0.2368, 0.891]], "relaxed_in": "r²SCAN+rVV10", "starting_structure": "a calculated one from the Alexandria database"}, "ground_state": {"method": "r²SCAN+rVV10", "program": "dft", "energy_above_hull_meV_per_atom": 65, "magnetic_order": "none"}, "notes_on_the_results": {"notes": ["Without the coupling, the valence edge at the zone-boundary point k = (1, 0, 0) has three levels within 294 meV. With it, the second pair of levels there lies 177 meV lower than the first, and the third 278 meV lower. The closest fit to one threefold level has a split-off energy of under 1 meV. That doesn't count as a value, since the fit misses one of the levels by 12 meV.", "Without the coupling, the conduction edge isn't a threefold level that lies clear of the other bands, so it gets no split-off energy."]}, "run_times": {"this_property": ["r²SCAN single point, 2 runs (13 atoms): 17 s (24 k-points) and 42 s (75 k-points) on 4 vCPUs (Intel Xeon).", "r²SCAN single point with band energies (13 atoms, 24 k-points, bands at 66 k-points): 13 s on 16 vCPUs (Intel Xeon).", "r²SCAN single point with band energies (13 atoms, 24 k-points, bands at 13 k-points): 24 s on 4 vCPUs (Intel Xeon).", "r²SCAN+SOC single point with band energies (13 atoms, 24 k-points, with a search for the band edges over many further k-points): 16 s on 16 vCPUs (AMD EPYC).", "Together these used 13 vCPU-minutes."]}}